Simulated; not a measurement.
{"defect": "a vacancy of O", "passivant": "2 H", "place": "0.8 Å into the amorphous SiO₂ from interface 1, the Si face, (0001), of 4H-SiC under SiO₂", "stack": "SiO₂ on the polar faces of 4H-SiC (model 3)", "series": ["the passivants of one O vacancy (at O261, a vacancy of O) in a stack of SiO₂ on the polar faces of 4H-SiC (model 3), by the passivant"], "model": "The clean cell has 280 atoms and is 11.1 × 11.1 Å in the plane. It repeats 15 Å of 4H-SiC and 12 Å of amorphous SiO₂, with no vacuum. In the plane the 4H-SiC has r²SCAN's lattice constant (a = 3.078 Å). The film is one small, fully bonded network of about 2.2 g/cm³, which stands in for the glass. Interface 1 has 11 Si–O bonds to the film, with one C adatom on a hollow between three Si (the H3 site). Interface 2 has six C–Si and three C–O bonds to the film. The cell is one of 48 networks that were annealed by switching bonds under a model of springs, with eight H atoms on chosen sorts of site. The learned potential PET-MAD relaxed the lowest, and r²SCAN chose among eight for a low energy, a clean gap, a small field in the channel and a usual density. The cell was aged until 47 anneals and pushes with PET-MAD proposed nothing that r²SCAN put 0.01 eV lower. r²SCAN then relaxed its atoms and its period. A real interface has many local structures, and this is only one.", "method": "Plane-wave PAW DFT in our DFT code, with waves that fade out about a cutoff of 510 eV and end at 561, the one k-point (¼, ¼, ¼) and 0.01 eV of Gaussian smearing. The meta-GGA r²SCAN and the screened hybrid HSE06 each relaxed all the atoms, at a fixed lattice. The learned potential PET-MAD, which knows no charge, relaxed 48 starts of the bare defect and 52 with the passivant, and proposed their forms. Rough neutral single points, and then the relaxed states' orbitals, suggested which charges could be stable with the Fermi level between about -1.6 and 4.7 eV on HSE06's scale below. No charge past ±4 was tried, nor past ±2 in a cell that differs from the clean one only by an O atom or an added H. r²SCAN relaxed the likeliest forms, and any that were built by rule, with the charge +2, +1, 0, −1 or −2 when bare and +4, +2, +1, 0, −1 or −2 with the passivant. In each charge that the bare defect or the passivated one held, it also relaxed any new form among the lowest two that another learned potential found from those forms and 32 or more distortions. For the bare and the passivated defect that search had two rounds, whose starts and forms are counted together, repeats included. The second had more and other distortions, and handed up to twice as many forms to r²SCAN. HSE06 relaxed the lowest of them, and further starts. Each charge's lowest state was then solved again with a free spin and a search for lower electronic states. A charge counts only if it stays at the defect, and its periodic images are removed by this study's own solution of Komsa and Pasquarello's model for layered dielectrics. The single points are only of the charges that HSE06 holds. So small a cell can't show a shallow level. A layer's band edges are calculated apart, in the same functional on a k-mesh, and lined up by the potential at its inner atoms. They are the bulk material's, and lack a thin layer's confinement, though a monolayer's are those of the lone sheet. A crystal's have r²SCAN's shift from spin–orbit coupling, which nothing else has, and a glass's lie in the tails of its bands. No energy has vibrations or temperature.", "known_errors": "Against 10 measured activation energies of H₂'s reaction with dangling bonds and of the H's loss, with zero-point terms, HSE06 was 0.35 eV off on average (16% of their size). That missed our marks, but beat predicting no change between like cases. The others' mean misses were: HISS 0.36 eV (17%), r²SCAN 0.39 eV (18%). At the Si and Ge of a channel, its barriers counted from H₂ in the gas were on average 0.33 eV too low (21%), and its energies to free an H atom 0.48 eV too high (18%). Some of the measured barriers count from H₂ dissolved in the oxide, which could move that first error by 0.1 eV (6%) either way. Those are all in Si, SiGe, SiC or SiO₂, and no other material's, passivant's or step's energy was checked. r²SCAN's anharmonic X–H stretches were on average 2.6% from 12 measured ones, some of them on free surfaces. That failed our check, as it did no better between like cases than predicting no change. Against 10 measured levels of dangling bonds at Si and SiC under SiO₂, HSE06 was 0.58 eV off on average (28% of the gap). That failed our check, as it did no better between like cases than predicting no change. On Si its +1/0 levels were on average 0.31 eV too low (28%), and its 0/−1 levels 0.13 eV too high (12%). On SiC those of a C adatom over a second-layer C, which may not be the measured centre, were 2.01 eV too high (62%). On the hollow site, which was tried afterwards, its +1/0 level was 0.43 eV too low (13%), and its 0/−1 level 0.92 eV too high (28%). Against 46 measured levels of main-group defects in bulk crystals, placed in the middle of such stacks' channels, HSE06 gave a value for 43, and was 0.13 eV off on average (7% of the gap). That missed our marks, but beat predicting no change between like cases. Against 24 measured levels of transition metals placed likewise, HSE06 was 0.18 eV off on average (13% of the gap). That passed our check. Against 9 measured levels in insulators, which are less surely assigned, HSE06 gave a value for 7, and was 0.54 eV off on average (8% of the insulator's calculated gap), mostly too low. That missed our marks, but beat predicting no change between like cases. Against 36 measured valence offsets at insulators, HSE06 was 0.73 eV off on average (36% of their size), mostly too low. That missed our marks, but beat predicting no change between like cases. HSE06's isotropic hyperfine couplings were a median of 22% from 9 measured ones. That missed our marks, but beat predicting no change between like cases. This stack's HSE06 barrier for holes from 4H-SiC into amorphous SiO₂, at its (0001) face, is 0.30 eV (11%) under the median of 4 laboratories' measurements, which span 1.1 eV. This stack's HSE06 barrier for electrons from the valence edge of 4H-SiC into amorphous SiO₂, at its (0001) face, is 1.05 eV (18%) under one laboratory's measurement. A 4×4 k-mesh moved r²SCAN's formation energies of seven defects by up to 0.03 eV (about 1%) in a stack on Si that is 12 Å wide, and a Si vacancy's by 0.18 eV (about 5%) in one of 11 Å. The search for forms had one round unless the method says two, and it can miss a lower one, above all in a glass. After one round, a harder search put some charge over 0.1 eV lower in r²SCAN in 18 of 70 random defects, by 0.55 eV on average (19% of those formation energies) and up to 1.3. After two, a third round did so in 8 of 50 others, by 0.47 eV on average (23% of those formation energies) and up to 1.0. A state with fewer than two unpaired electrons had our DFT code's light search for lower electronic states, and its standard one lowered none of 180 such states. In 139 defects, VASP's r²SCAN levels on the same structures differed by 0.02 eV on average (0.8% of the first layer's HSE06 gap). In 73 cases drawn at random, a wider search from another seed found a passivated form over 0.1 eV lower in r²SCAN for 21, by up to 3.44 eV (74% of its binding energy). In 69 cases, VASP's r²SCAN binding energy on the same structures differed by 0.03 eV on average (0.5%).", "notes": ["The lone interstitial: In HSE06's charge +1 it brings the new bond O249–H281. In HSE06's charge −1 it brings the new bond Si218–H281.", "At a level outside the gap of 4H-SiC, one of the two charges would in time give its carrier to those bands. It stays at the defect here, since this thin cell's gap is wider or its own atoms hold it.", "Bare: The defect may have further levels in its own layer's wider gap, since a charge whose orbital lies in the bands of 4H-SiC can't be kept on it here.", "With the passivant: The defect may have further levels in its own layer's wider gap, since a charge whose orbital lies in the bands of 4H-SiC can't be kept on it here."], "conventions": "Edges, levels and orbitals count from each functional's own valence edge of 4H-SiC, where that layer comes nearest to the bare defect, though a lone interstitial inside that layer counts from the edge at its own place. A built-in field makes that edge vary with depth, which moves any energy that changes the charge. A binding energy is what it takes to remove the passivant, and a reaction energy is negative where passivation gives energy off. An energy at an edge or at mid-gap has the Fermi level there in 4H-SiC, and each defect in its lowest held charge. Atoms keep their numbers in the clean stack, added ones follow those, and z runs across the layers. Each near atom is at its periodic image nearest the defect, so a bond may cross the cell's edge. An IAO charge is an atom's charge in our DFT code's intrinsic atomic orbitals.", "band_edges_eV": {"HSE06": {"4H-SiC": {"valence": 0.0, "conduction": 3.13}, "amorphous SiO₂": {"valence": -2.55, "conduction": 4.92}}, "HISS": {"4H-SiC": {"valence": 0.0, "conduction": 3.67}, "amorphous SiO₂": {"valence": -2.91, "conduction": 5.63}}, "TASK": {"4H-SiC": {"valence": 0.0, "conduction": 2.96}, "amorphous SiO₂": {"valence": -2.34, "conduction": 6.15}}, "r²SCAN": {"4H-SiC": {"valence": 0.0, "conduction": 2.6}, "amorphous SiO₂": {"valence": -2.11, "conduction": 4.26}}, "G₀W₀ from HSE06, in the bulk crystal, on HSE06's scale, with no like correction to the defect's levels": {"known_error": "G₀W₀'s edges aren't shown to be better than the hybrids'. It has no vertex terms or vibrations, its gap of Si is 1.41 eV, or 26% over the 1.12 measured at room temperature, and a start from r²SCAN made seven crystals' gaps 6 to 15% narrower.", "4H-SiC": {"valence": -0.68, "conduction": 3.01}}}, "binding_energy_eV": {"against 2 free H atoms": {"with both in charge +2": {"HSE06": 7.1, "HISS": 7.29, "r²SCAN": 7.23}, "with both in charge +1": {"HSE06": 6.36, "HISS": 6.57, "r²SCAN": 6.46}, "with both in charge 0": {"HSE06": 4.91, "HISS": 5.09, "r²SCAN": 5.15}, "at the valence edge": {"HSE06": 6.65, "HISS": 7.29, "r²SCAN": 6.0}, "at mid-gap": {"HSE06": 4.91, "HISS": 5.09, "r²SCAN": 5.15}, "at the conduction edge": {"HSE06": 4.91, "HISS": 5.09, "r²SCAN": 5.15}}, "against 2 separate atoms of interstitial H, as found at one place 5.0 Å into the amorphous SiO₂": {"at the valence edge, where HSE06 gives that the charge +1": {"HSE06": 1.42, "r²SCAN": 1.57}, "at mid-gap, where HSE06 gives that the charge +1": {"HSE06": 2.81, "r²SCAN": 3.33}, "at the conduction edge, where HSE06 gives that the charge −1": {"HSE06": 1.67, "r²SCAN": 1.81}}}, "reaction_energy_at_mid-gap_eV": {"exchanging atoms with H₂ molecules": {"HSE06": -0.38, "HISS": -0.56, "r²SCAN": -0.48}}, "effect on the gap of 4H-SiC": {"bare, it is neutral across the gap; with the passivant, it has a deep level in the gap": ["HSE06", "TASK", "r²SCAN"], "bare, it has a deep level in the gap; with the passivant, it has a deep level in the gap": ["HISS"]}, "lowest_held_charges_as_the_Fermi_level_rises_through_that_gap": {"bare": {"HSE06": ["0"], "HISS": ["+2", "0"], "TASK": ["0"], "r²SCAN": ["0"]}, "passivated": {"HSE06": ["+2", "0"], "HISS": ["+2", "0"], "TASK": ["+2", "0"], "r²SCAN": ["+2", "0"]}}, "charge_transition_levels_eV": {"bare": {"+2/+1, which are never the lowest together in HSE06": {"HSE06": 0.64, "HISS": 0.92, "TASK": 0.23, "r²SCAN": 0.16}, "+2/0": {"HSE06": -0.22, "HISS": 0.03, "TASK": -0.56, "r²SCAN": -0.62}, "+1/0, which are never the lowest together in HSE06": {"HSE06": -1.09, "HISS": -0.85, "TASK": -1.35, "r²SCAN": -1.39}}, "passivated": {"+2/+1, which are never the lowest together in HSE06": {"HSE06": 1.38, "HISS": 1.64, "TASK": 1.08, "r²SCAN": 0.93}, "+2/0": {"HSE06": 0.87, "HISS": 1.13, "TASK": 0.42, "r²SCAN": 0.42}, "+1/0, which are never the lowest together in HSE06": {"HSE06": 0.36, "HISS": 0.62, "TASK": -0.24, "r²SCAN": -0.09}, "0/−1": {"HSE06": 3.5, "HISS": 3.95, "TASK": 3.27, "r²SCAN": 2.97}}}, "agreement_of_the_functionals": {"spread_of_the_binding_energy_at_mid-gap": "0.24 eV, or 5% of HSE06's binding energy", "all_give_the_reaction_with_the_elements_one_sign": true}, "bare_at_mid-gap_in_HSE06": [{"charge": "0", "net_spin_moment_mu_B": 0, "atoms": [{"atom": "Si194", "bonds_angstrom": {"O265": 1.617, "O248": 1.638, "O253": 1.684, "Si166": 2.355}, "bond_angles_degrees": [93.6, 102.0, 112.8, 114.2, 114.4, 120.5], "iao_charge": 1.42, "iao_charge_in_the_clean_stack": 1.81}, {"atom": "Si166", "bonds_angstrom": {"C152": 1.891, "C159": 1.894, "C151": 1.927, "Si194": 2.355}, "bond_angles_degrees": [91.5, 108.2, 109.3, 110.3, 111.8, 123.3], "iao_charge": 0.67, "iao_charge_in_the_clean_stack": 1.26}], "distances_across_the_defect_angstrom": {"Si194–Si166": 2.36}, "new_bonds_angstrom": {"Si166–Si194": 2.36}, "largest_move_of_a_host_atom_angstrom": {"within 5 Å": 0.53, "beyond": 0.15}, "included_correction_for_periodic_images_eV": 0.0}], "passivated_in_HSE06": [{"charge": "+2", "net_spin_moment_mu_B": 0, "atoms": [{"atom": "H281", "bonds_angstrom": {"C181": 1.104}, "iao_charge": 0.16}, {"atom": "H282", "bonds_angstrom": {"Si194": 1.457}, "iao_charge": -0.12}, {"atom": "Si194", "bonds_angstrom": {"H282": 1.457, "O248": 1.614, "O253": 1.626, "O265": 1.729}, "bond_angles_degrees": [101.6, 105.0, 106.2, 109.9, 111.8, 120.8], "iao_charge": 1.52, "iao_charge_in_the_clean_stack": 1.81}, {"atom": "Si166", "bonds_angstrom": {"C151": 1.834, "C152": 1.86, "C159": 1.883, "O265": 1.934}, "bond_angles_degrees": [96.1, 108.7, 108.9, 111.8, 113.9, 117.1], "iao_charge": 1.21, "iao_charge_in_the_clean_stack": 1.26}, {"atom": "Si175", "bonds_angstrom": {"C160": 1.797, "C157": 1.804, "C159": 1.812}, "bond_angles_degrees": [115.3, 118.6, 119.7], "iao_charge": 1.2, "iao_charge_in_the_clean_stack": 1.03}, {"atom": "C181", "bonds_angstrom": {"H182": 1.081, "H281": 1.104, "Si176": 1.957, "Si170": 1.958}, "bond_angles_degrees": [85.3, 104.2, 115.6, 115.9, 117.3, 118.6], "iao_charge": -0.81, "iao_charge_in_the_clean_stack": -0.82}], "distances_across_the_defect_angstrom": {"Si194–Si166": 3.16}, "new_bonds_angstrom": {"Si166–O265": 1.93, "C181–H281": 1.1, "Si194–H282": 1.46}, "broken_bonds_angstrom": {"Si175–C181": 2.84}, "largest_move_of_a_host_atom_angstrom": {"within 5 Å": 1.7, "beyond": 0.36}, "localised_orbitals": [{"eV": 1.7, "spin": "both", "filling": 0.0, "share_on_the_near_atoms": 0.66, "largest_shares": {"Si175": 0.34, "H281": 0.07, "C159": 0.06}}], "included_correction_for_periodic_images_eV": 0.38}, {"charge": "+1", "net_spin_moment_mu_B": 1, "atoms": [{"atom": "H281", "bonds_angstrom": {"C181": 1.092}, "iao_charge": 0.18}, {"atom": "H282", "bonds_angstrom": {"Si194": 1.458}, "iao_charge": -0.13}, {"atom": "Si194", "bonds_angstrom": {"H282": 1.458, "O248": 1.616, "O253": 1.626, "O265": 1.716}, "bond_angles_degrees": [102.4, 106.1, 106.6, 109.4, 110.9, 120.3], "iao_charge": 1.52, "iao_charge_in_the_clean_stack": 1.81}, {"atom": "Si166", "bonds_angstrom": {"C151": 1.833, "C159": 1.856, "C152": 1.86, "O265": 2.021}, "bond_angles_degrees": [94.6, 106.9, 109.9, 112.0, 114.4, 118.5], "iao_charge": 1.2, "iao_charge_in_the_clean_stack": 1.26}, {"atom": "Si175", "bonds_angstrom": {"C160": 1.87, "C159": 1.878, "C157": 1.879}, "bond_angles_degrees": [107.3, 112.2, 113.6], "iao_charge": 0.77, "iao_charge_in_the_clean_stack": 1.03}, {"atom": "C181", "bonds_angstrom": {"H182": 1.074, "H281": 1.092, "Si176": 1.952, "Si170": 1.957}, "bond_angles_degrees": [85.4, 105.9, 113.0, 113.9, 118.8, 119.3], "iao_charge": -0.82, "iao_charge_in_the_clean_stack": -0.82}], "distances_across_the_defect_angstrom": {"Si194–Si166": 3.22}, "new_bonds_angstrom": {"Si166–O265": 2.02, "C181–H281": 1.09, "Si194–H282": 1.46}, "broken_bonds_angstrom": {"Si175–C181": 2.78}, "largest_move_of_a_host_atom_angstrom": {"within 5 Å": 1.67, "beyond": 0.36}, "hirshfeld_spins": {"Si175": 0.53}, "hyperfine_couplings_MHz": [{"atom": "Si175", "isotope": "Si-29", "isotropic": -620.0, "principal_values": [-763.9, -549.1, -547.1]}, {"atom": "C159", "isotope": "C-13", "isotropic": 29.9, "principal_values": [23.9, 24.4, 41.4]}, {"atom": "C181", "isotope": "C-13", "isotropic": 17.3, "principal_values": [13.0, 13.4, 25.6]}, {"atom": "H281", "isotope": "H-1", "isotropic": 9.5, "principal_values": [-1.4, 5.1, 24.8]}], "localised_orbitals": [{"eV": 0.7, "spin": "up", "filling": 1.0, "share_on_the_near_atoms": 0.68, "largest_shares": {"Si175": 0.44, "C159": 0.08, "H281": 0.08}}], "included_correction_for_periodic_images_eV": 0.13}, {"charge": "0", "net_spin_moment_mu_B": 0, "atoms": [{"atom": "H281", "bonds_angstrom": {"Si166": 1.464}, "iao_charge": -0.12}, {"atom": "H282", "bonds_angstrom": {"Si194": 1.458}, "iao_charge": -0.16}, {"atom": "Si194", "bonds_angstrom": {"H282": 1.458, "O265": 1.617, "O248": 1.644, "O253": 1.662}, "bond_angles_degrees": [101.3, 106.0, 109.0, 110.5, 113.8, 116.1], "iao_charge": 1.54, "iao_charge_in_the_clean_stack": 1.81}, {"atom": "Si166", "bonds_angstrom": {"H281": 1.464, "C152": 1.879, "C159": 1.881, "C151": 1.906}, "bond_angles_degrees": [103.1, 108.7, 109.1, 109.7, 111.7, 114.3], "iao_charge": 0.89, "iao_charge_in_the_clean_stack": 1.26}], "distances_across_the_defect_angstrom": {"Si194–Si166": 3.61}, "new_bonds_angstrom": {"Si166–H281": 1.46, "Si194–H282": 1.46}, "largest_move_of_a_host_atom_angstrom": {"within 5 Å": 0.83, "beyond": 0.05}, "included_correction_for_periodic_images_eV": 0.0, "near_atoms_angstrom": {"Si194": [0.64, 0.63, 0.74], "H281": [-0.67, -0.63, -0.97], "O265": [0.62, -0.98, 0.81], "O248": [-0.95, 0.99, 0.98], "O253": [1.27, 1.29, -0.65], "Si166": [-0.6, -0.59, -2.43], "H282": [1.45, 1.14, 1.84], "Si198": [1.45, -2.22, 0.21], "C152": [-0.15, 1.14, -3.0], "O271": [-1.82, 2.55, -0.85], "O233": [0.54, -3.26, -0.66], "O231": [-0.22, 3.38, 1.16], "C151": [0.75, -1.8, -3.01], "C159": [-2.34, -1.07, -2.95], "Si172": [0.36, -3.49, -2.3], "O221": [-3.06, -2.78, -0.7], "O269": [2.33, 3.57, 1.15], "O238": [2.17, -1.43, 3.72], "Si180": [-2.75, -2.8, -2.34], "O225": [3.62, 0.77, 3.3], "Si216": [2.97, -0.21, 4.43]}}, {"charge": "−1", "net_spin_moment_mu_B": 1, "atoms": [{"atom": "H281", "bonds_angstrom": {"Si166": 1.467}, "iao_charge": -0.12}, {"atom": "H282", "bonds_angstrom": {"Si194": 1.46}, "iao_charge": -0.17}, {"atom": "Si194", "bonds_angstrom": {"H282": 1.46, "O265": 1.618, "O248": 1.643, "O253": 1.656}, "bond_angles_degrees": [101.4, 105.8, 108.5, 109.9, 114.3, 116.9], "iao_charge": 1.54, "iao_charge_in_the_clean_stack": 1.81}, {"atom": "Si166", "bonds_angstrom": {"H281": 1.467, "C159": 1.853, "C152": 1.885, "C151": 1.913}, "bond_angles_degrees": [104.7, 108.4, 108.5, 109.2, 112.6, 113.3], "iao_charge": 0.89, "iao_charge_in_the_clean_stack": 1.26}, {"atom": "Si175", "bonds_angstrom": {"C160": 1.909, "C157": 1.916, "C159": 2.065, "C181": 2.071}, "bond_angles_degrees": [86.5, 86.6, 98.6, 101.7, 109.0, 168.1], "iao_charge": 0.72, "iao_charge_in_the_clean_stack": 1.03}], "distances_across_the_defect_angstrom": {"Si194–Si166": 3.64}, "new_bonds_angstrom": {"Si166–H281": 1.47, "Si194–H282": 1.46}, "largest_move_of_a_host_atom_angstrom": {"within 5 Å": 0.82, "beyond": 0.07}, "hirshfeld_spins": {"Si175": 0.36, "C159": 0.08, "Si176": 0.06, "Si170": 0.06}, "hyperfine_couplings_MHz": [{"atom": "Si175", "isotope": "Si-29", "isotropic": -561.6, "principal_values": [-634.8, -529.9, -520.1]}, {"atom": "C159", "isotope": "C-13", "isotropic": 122.7, "principal_values": [116.3, 116.8, 135.0]}, {"atom": "C181", "isotope": "C-13", "isotropic": 71.1, "principal_values": [63.0, 68.8, 81.5]}, {"atom": "Si176", "isotope": "Si-29", "isotropic": -45.5, "principal_values": [-56.6, -40.4, -39.6]}], "localised_orbitals": [{"eV": 3.22, "spin": "up", "filling": 1.0, "share_on_the_near_atoms": 0.47, "largest_shares": {"Si175": 0.3, "C181": 0.11, "C159": 0.1, "Si176": 0.05}}], "included_correction_for_periodic_images_eV": 0.05}], "hydrogen's_vibrations_in_r²SCAN": {"charge": "0", "stretches_with_only_that_bond's_atoms_moving_per_cm": [{"bond": "Si194–H282", "length_angstrom": 1.458, "with_H": {"harmonic": 2360, "anharmonic_fundamental": 2298}, "with_D": {"harmonic": 1698, "anharmonic_fundamental": 1666}}], "harmonic_modes_of_its_H_with_all_other_atoms_held_per_cm": [777, 823, 862, 884, 2323, 2324], "their_zero_point_energy_eV": {"H": 0.496, "D": 0.351}}, "higher_forms_with_the_passivant": {"charge +2": {"r²SCAN": [{"eV_higher": 1.02, "net_spin_moment_mu_B": 0, "new_bonds_angstrom": {"C159–H281": 1.11, "Si166–O265": 1.95, "Si194–H282": 1.46}, "broken_bonds_angstrom": {"Si144–C159": 3.46}}, {"eV_higher": 1.24, "net_spin_moment_mu_B": 0, "new_bonds_angstrom": {"Si194–H282": 1.46, "O221–H281": 0.97}}, {"eV_higher": 1.49, "net_spin_moment_mu_B": 0, "new_bonds_angstrom": {"Si166–Si194": 2.36, "O233–H282": 0.99, "O253–H281": 0.99}}, {"eV_higher": 1.85, "net_spin_moment_mu_B": 0, "new_bonds_angstrom": {"Si166–Si194": 2.37, "O253–H282": 0.99, "O265–H281": 0.97}}, {"eV_higher": 1.9, "net_spin_moment_mu_B": 0, "new_bonds_angstrom": {"Si166–Si194": 2.35, "O221–H282": 0.97, "O233–H281": 0.99}}, {"eV_higher": 2.43, "net_spin_moment_mu_B": 0, "new_bonds_angstrom": {"Si166–Si194": 2.37, "O248–H281": 0.98, "O265–H282": 0.98}}]}, "charge +1": {"HSE06": [{"eV_higher": 0.25, "net_spin_moment_mu_B": 1, "new_bonds_angstrom": {"Si175–H281": 1.47, "Si194–H282": 1.46}, "broken_bonds_angstrom": {"Si175–C181": 2.74}}], "r²SCAN": [{"eV_higher": 0.15, "net_spin_moment_mu_B": 1, "new_bonds_angstrom": {"Si175–H281": 1.47, "Si194–H282": 1.46}, "broken_bonds_angstrom": {"Si175–C181": 2.75}}, {"eV_higher": 1.87, "net_spin_moment_mu_B": 1, "new_bonds_angstrom": {"C159–H281": 1.2, "Si166–H281": 1.69, "Si194–H282": 1.46}}, {"eV_higher": 2.27, "net_spin_moment_mu_B": 1, "new_bonds_angstrom": {"Si166–Si194": 2.37, "O248–H281": 0.97, "O253–H282": 0.98}, "broken_bonds_angstrom": {"Si194–O248": 2.68}}, {"eV_higher": 2.76, "net_spin_moment_mu_B": 1, "new_bonds_angstrom": {"Si166–Si194": 2.38, "O248–H282": 0.96, "O265–H281": 0.97}, "broken_bonds_angstrom": {"Si194–O248": 2.92}}]}, "charge 0": {"r²SCAN": [{"eV_higher": 0.79, "net_spin_moment_mu_B": 0, "new_bonds_angstrom": {"Si144–Si166": 2.44, "C159–H281": 1.1, "Si194–H282": 1.46}, "broken_bonds_angstrom": {"Si144–C159": 3.23}}, {"eV_higher": 1.68, "net_spin_moment_mu_B": 0, "new_bonds_angstrom": {"Si175–H281": 1.48, "Si194–H282": 1.46}}, {"eV_higher": 1.92, "net_spin_moment_mu_B": 0, "new_bonds_angstrom": {"C181–H281": 1.1, "Si194–H282": 1.46}, "broken_bonds_angstrom": {"Si175–C181": 2.88}}]}}, "charges_tried_and_not_held_with_the_passivant": {"HSE06": {"−2": "an electron lay in the stack's own empty states, wholly or in part"}, "r²SCAN": {"−2": "an electron lay in the stack's own empty states, wholly or in part"}}, "run_times": ["r²SCAN relaxation in our DFT code, 50 runs (279 to 281 atoms): 40 to 1,385 s each on 16 vCPUs (AMD EPYC, AMD EPYC 9755, Intel Xeon, Intel Xeon 6975P-C).", "search of the defect's forms with the learned potential PET-MAD, 6 runs (279 to 281 atoms): 251 to 644 s each on 16 vCPUs (AMD EPYC, Intel Xeon).", "r²SCAN single point with a search for lower states in our DFT code, 9 runs (279 to 281 atoms): 90 to 370 s each on 16 vCPUs (AMD EPYC, Intel Xeon).", "r²SCAN rough single points on the proposed forms in our DFT code, 14 runs (279 to 281 atoms): 48 to 176 s each on 16 vCPUs (AMD EPYC, Intel Xeon, Intel Xeon 6975P-C).", "relaxations with a learned potential, and not DFT, 20 runs (279 to 281 atoms): 6 to 29 s each on one shared H100.", "HSE06 relaxation in our DFT code, 9 runs (279 to 281 atoms): 224 to 1,903 s each on 16 vCPUs (AMD EPYC, Intel Xeon, Intel Xeon 6975P-C).", "HSE06 single point with a search for lower states in our DFT code (280 atoms): 31 s on one H200.", "HSE06 relaxation in our DFT code, 8 runs (279 to 281 atoms): 14 to 34 s each on one H100.", "HSE06 single point with a search for lower states in our DFT code, 8 runs (279 to 281 atoms): 30 to 39 s each on one H100.", "HISS single point with a search for lower states in our DFT code, 8 runs (279 to 281 atoms): 45 to 65 s each on one H100.", "HISS single point with a search for lower states in our DFT code (280 atoms): 70 s on one H200.", "TASK single point with a search for lower states in our DFT code, 8 runs (279 to 281 atoms): 11 to 18 s each on one H100.", "TASK single point with a search for lower states in our DFT code (280 atoms): 89 s on 16 vCPUs (AMD EPYC).", "r²SCAN relaxation in our DFT code, 39 runs (280 to 281 atoms): 10 to 31 s each on one H100.", "r²SCAN single point with a search for lower states in our DFT code, 5 runs (281 atoms): 12 to 14 s each on one H100.", "r²SCAN displacements of hydrogen in our DFT code (281 atoms): 662 s on 16 vCPUs (AMD EPYC 9755).", "HSE06 single point with a search for lower states in our DFT code, 3 runs (281 atoms): 518 to 1,529 s each on 32 vCPUs (AMD EPYC, Intel Xeon)."]}